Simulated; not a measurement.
{"step": "cyclo[CH(SiCl3)CHCHCHCH]* → cyclo[CH(SiCl2)CHCHCHCH]* + Cl*", "face": "ScSi(010)", "about": "Part of a network of reactions for the thermal atomic layer deposition of ScSi on itself. The slab was cut from the crystal at rev-vdW-DF2's lattice (a = 3.975, b = 9.870, c = 3.658 Å), and is 7.6 Å thick, with its lowest 50% of atoms held and Sc and Si outermost. In rev-vdW-DF2 it had the lowest surface energy of 26 endings of 9 low-index faces that aren't polar, each in its smallest cell, at chemical potentials midway between those of the film's equilibria with its two neighbouring solids. In rev-vdW-DF2's tests of this slab with Cl, CO and an adatom, a finer k-mesh than the energies' moved an energy of adsorption by up to 0.01 eV (0.6%), a wider cell (where the site was the same) by 0.007 eV (0.3%), and more held layers by 0.02 eV (1.1%), where the percentages are of those energies' mean size. Its low work function can bring the program's warning of density in the vacuum, but 7.5 Å more vacuum moved the energies of HN(CH₃)₂, CH₃ and Br by at most 0.001 eV (0.1% of their binding).", "method": "Plane-wave PAW DFT in our DFT code. rev-vdW-DF2 made the structures and vibrations, from starts that learned potentials proposed, and r²SCAN+rVV10, optB88-vdW and RPBE are single points on those structures. optB88-vdW is close kin to rev-vdW-DF2, so their agreement shows little, and RPBE has no dispersion, so it binds large fragments too weakly. A star marks what is adsorbed. Each fragment is alone in its cell on a clean face, where a film that grows is crowded and rough. Energies are electronic, with no zero-point energy unless they say so. The slab is Sc32Si32, with its lowest 32 atoms held, in a cell of 1.16 nm² by 27.5 Å, with a dipole correction. Its k-mesh is 2×2 shifted for structures and 3×3 for energies, which are extrapolated from a Gaussian smearing of 0.2 eV. Each energy had a search for lower electronic states. rev-vdW-DF2's also tested for a magnet, and the other methods have spin only where it found one. Wavenumbers are with the slab held still, so by the reduced mass the stretch of a bond to one of its atoms is too low, by up to about half where that atom is much the lighter. Reactants and products are each at their lowest found, and apart, from runs that aren't among those timed here. For a metal complex that any cycle doses, a whole silane, H2, O2, O3 and N2O, that is only among the forms in which it lands from the gas. Free molecules and solids were relaxed in rev-vdW-DF2 too, in cells and meshes of their own, and each method has one cutoff for them and the slab. Atoms count as bonded within 1.22 times the sum of their covalent radii plus 0.1 Å, and hollows of different stacking aren't told apart.", "search": "The learned potential PET-MAD began 18 scans and 40 guesses with the bonds half made, and refined the lowest, which it also tried at 24 other places. Another learned potential climbed from 32 copies of the lowest tops. DFT tried 2 of the lowest paths, and a lower one may exist. Moves between sites and conformers are taken to be faster than the step. One calculator jumped between all these structures, which is the likely cause of any warning on its trajectory's energy.", "known_errors": ["Against 15 barriers of small molecules on Ru, Rh, Ir and NiAl, derived from measurements (three are those of functionals that match molecular beams, one of them RPBE), the mean absolute error was 0.41 eV (46% of the mean size) in rev-vdW-DF2, 0.50 (55%) in r²SCAN+rVV10, 0.35 (39%) in optB88-vdW and 0.16 (18%) in RPBE. On average rev-vdW-DF2 put the 7 from the gas 0.56 eV (77%) too low, the 5 splittings on the surface 0.29 eV (31%) too low and the 3 recombinations 0.28 eV (22%) too high. In rev-vdW-DF2, 29 differences between them of over 0.2 eV (0.87 on average) were 58% off, and 86% had the right sign. So rev-vdW-DF2 missed our pass mark (0.2 eV and 25%, with differences under 50% off and 85% right in sign). RPBE met it. Trends between faces are barely tested. No measured case had a halogen, a precursor or a large ligand, or was on Mo or a silicide.", "A random 162 steps were searched again on PET-MAD alone, about three times as hard and from another seed. In rev-vdW-DF2 its top was over 0.1 eV lower (about 14% of a typical barrier) in 24, and that much higher in 11. Only 10 of the lower ones were converged saddles that lead to the products, and those were at most 0.5 eV lower.", "As a test of the program alone, VASP made r²SCAN+rVV10 single points on the same structures for 1099 steps of smaller fragments without spin. Its barriers differed from our DFT code's by a mean 0.004 eV (0.6% of their mean size), and by at most 0.03."], "outcome": "The top is a saddle that was converged on DFT's forces, with a negative curvature along its mode. DFT relaxations from its two sides gave the structures before and after it. Those could stop at 0.05 eV/Å, so either may be a shelf and no true minimum.", "top_above_the_reactants_eV": {"rev-vdW-DF2": 0.22, "r²SCAN+rVV10": 0.21, "optB88-vdW": 0.21, "RPBE": 0.25, "range": "0.04 eV, 18% of their mean size (0.01 eV without RPBE)"}, "top_above_the_free_molecule_eV": {"rev-vdW-DF2": -1.66, "r²SCAN+rVV10": -1.65, "optB88-vdW": -1.79, "RPBE": -0.02, "range": "1.77 eV, 138% of their mean size (0.14 eV without RPBE)", "signs": "too near zero to tell"}, "reaction_energy_eV": {"rev-vdW-DF2": -2.35, "r²SCAN+rVV10": -2.45, "optB88-vdW": -2.45, "RPBE": -2.48, "range": "0.13 eV, 5% of their mean size (0.10 eV without RPBE)", "signs": "agree"}, "rates": {"about": "By transition-state theory, at kT/h over the highest in free energy of the top and the two sides, with no tunnelling, diffusion or count of equivalent paths. Where two fragments meet, a constant is per site, and is to be multiplied by both coverages. The adsorbate's atoms vibrate harmonically on a rigid slab, with imaginary modes and those under 50 cm⁻¹ raised to that, which understates the entropy of what is loosely bound.", "°C": [200, 300, 400], "forward": {"rev-vdW-DF2_zero_point_change_to_the_top_eV": 0.03, "rev-vdW-DF2_prefactor_over_the_top_at_300_°C_per_s": "1.3e+12", "log10_rate_constant_per_s": {"rev-vdW-DF2": [9.5, 9.9, 10.3], "r²SCAN+rVV10": [9.5, 10.0, 10.3], "optB88-vdW": [9.6, 10.0, 10.3], "RPBE": [9.2, 9.7, 10.1], "range": [0.4, 0.3, 0.2], "range_without_RPBE": [0.1, 0.1, 0.0]}}, "backward": {"rev-vdW-DF2_zero_point_change_to_the_top_eV": -0.03, "rev-vdW-DF2_prefactor_over_the_top_at_300_°C_per_s": "5.3e+11", "log10_rate_constant_per_s": {"rev-vdW-DF2": [-15.4, -10.7, -7.4], "r²SCAN+rVV10": [-16.4, -11.5, -8.0], "optB88-vdW": [-16.3, -11.4, -8.0], "RPBE": [-17.0, -12.0, -8.5], "range": [1.6, 1.3, 1.1], "range_without_RPBE": [1.0, 0.8, 0.6]}}, "from_the_gas": {"about": "Of an ideal gas that is trapped at every collision, and then either leaves or takes this step, on 15 sites a nm².", "collisions_per_site_and_s_at_10_Pa": [5700.0, 5200.0, 4800.0], "log10_chance_per_collision": {"rev-vdW-DF2": [0.0, 0.0, 0.0], "r²SCAN+rVV10": [0.0, 0.0, 0.0], "optB88-vdW": [0.0, 0.0, 0.0], "RPBE": [-5.5, -5.5, -5.4], "range": [5.5, 5.5, 5.4], "range_without_RPBE": [0.0, 0.0, 0.0]}}}, "in_rev-vdW-DF2": {"apart": {"cyclo[CH(SiCl3)CHCHCHCH]*": "Cl to 1 Sc (×2); C to 1 Sc (×4); H to 1 Sc; C to 2 Sc", "Cl*": "Cl to 2 Sc", "cyclo[CH(SiCl2)CHCHCHCH]*": "Cl to 1 Sc; Si to 1 Sc; C to 1 Sc (×2)"}, "along_the_path": {"before": {"eV_against_the_top_on_the_structures_mesh": -0.03, "parting_Cl1–Si2_Å": 2.13, "bonded": "Cl to 1 Sc (×2); C to 2 Sc; C to 1 Sc (×3)"}, "top": {"eV_against_the_top_on_the_structures_mesh": 0.0, "parting_Cl1–Si2_Å": 2.18, "bonded": "Cl to 1 Sc (×2); C to 2 Sc; C to 1 Sc (×3)"}, "after": {"eV_against_the_top_on_the_structures_mesh": -2.09, "parting_Cl1–Si2_Å": 3.55, "bonded": "Cl to 2 Sc; Si to 1 Sc; Cl to 1 Sc; C to 2 Sc; C to 1 Sc (×3)"}}, "at_the_top": {"bonds_to_the_slab_Å": {"Cl1–Sc(s)": [2.58], "Cl3–Sc(s)": [2.6], "C7–Sc(s)": [2.54, 2.54], "C9–Sc(s)": [2.47], "C11–Sc(s)": [2.46], "C13–Sc(s)": [2.53]}, "own_bonds_Å": {"Cl1–Si2": 2.18, "Si2–Cl3": 2.18, "Si2–Cl4": 2.11, "Si2–C5": 1.91, "C5–C7": 1.53, "C7–C9": 1.49, "C9–C11": 1.39, "C5–C13": 1.52, "C11–C13": 1.42}, "bader_charge_e": -1.39, "bader_charges_e": {"Cl1": -0.76, "Si2": 2.37, "Cl3": -0.76, "Cl4": -0.73, "C5": -0.62, "C7": -0.35, "C9": -0.18, "C11": -0.13, "C13": -0.24}, "work_function_eV": {"clean": 2.93, "with_it": 3.69}, "d_band_centre_of_the_bonded_atoms_when_clean_eV": 1.38, "largest_move_of_a_slab_atom_Å": 0.39, "wavenumbers_cm-1": "102i 40 50 58 86 94 116 139 154 181 226 228 248 258 320 408 425 452 536 553 639 682 731 782 834 870 911 959 991 1045 1063 1112 1130 1195 1259 1342 1425 2747 2833 3090 3108 3119", "structure_Å": "Cl1 0.00 0.00 2.62; Si2 -2.12 -0.30 2.99; Cl3 -2.74 -2.37 2.64; Cl4 -1.89 -0.57 5.07; C5 -3.22 1.27 2.96; H6 -3.49 1.18 4.05; C7 -4.48 1.57 2.16; H8 -5.38 1.00 2.46; C9 -4.61 3.05 2.34; H10 -5.55 3.59 2.30; C11 -3.37 3.57 2.68; H12 -3.14 4.63 2.79; C13 -2.40 2.53 2.73; H14 -1.40 2.66 3.13; Sc(s) -0.08 0.20 0.04; Sc(s) -2.57 -2.48 0.04; Sc(s) -3.18 2.80 0.35; Sc(s) -5.42 0.34 0.14"}}, "notes": ["cyclo[CH(SiCl3)CHCHCHCH]* is taken as it lands from the gas, with no full bond from its Si to the slab. A form with one may be much lower, and may be the one in which it lands on another face."], "run_times": ["a search for a fragment's poses with the learned potential PET-MAD (78 atoms): 709 s on 16 vCPUs (Intel Xeon).", "a search for a step's saddles with the learned potential PET-MAD (78 atoms): 1,558 s on 16 vCPUs (AMD EPYC).", "rev-vdW-DF2 search for a saddle and its ends in our DFT code, with the learned potential PET-MAD choosing the steps (78 atoms): 812 s on 16 vCPUs (AMD EPYC).", "rev-vdW-DF2 relaxation of a slab in our DFT code (64 atoms): 66 s on 16 vCPUs (Intel Xeon).", "rev-vdW-DF2 single point on a slab in our DFT code, with a search for lower electronic states, 3 runs (64 to 78 atoms): 44 to 457 s each on 16 vCPUs (Intel Xeon).", "r²SCAN+rVV10 single point on a slab in our DFT code, with a search for lower electronic states, 2 runs (64 to 78 atoms): 309 to 382 s each on 16 vCPUs (Intel Xeon).", "optB88-vdW single point on a slab in our DFT code, with a search for lower electronic states, 2 runs (64 to 78 atoms): 55 to 57 s each on 16 vCPUs (AMD EPYC, Intel Xeon).", "RPBE single point on a slab in our DFT code, with a search for lower electronic states, 2 runs (64 to 78 atoms): 38 to 68 s each on 16 vCPUs (AMD EPYC, Intel Xeon).", "searches for saddles and their ends with a learned potential, and not DFT (78 atoms): 22 s on one shared H100.", "rev-vdW-DF2 force constants of an adsorbate by finite differences in our DFT code, 3 runs (78 atoms): 533 to 1,121 s each on 16 vCPUs (Intel Xeon)."]}